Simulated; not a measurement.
{"formula": "Cs2KTiF6", "space_group": "Immm", "property": "band gap and magnetic moments under pressure", "method": {"name": "r²SCAN+U (U = 1.4 eV on Ti), from cells of slightly less and more volume with the shape and atoms relaxed, at 0 K", "program": "dft", "known_error": "In our tests of r²SCAN on nine mostly stiff crystals without moments, the gap's dE/d ln V was on average 1.0 eV from the measured one and its dE/dP 7 meV per GPa, though a soft crystal's error per GPa can be many times that, and those tests say nothing of a magnet's slopes."}, "notes": ["The remaining notes are on the crystal's structure and ground state.", "In our tests on five chlorides and bromides, the gap in r²SCAN with a U was up to 1.5 eV too narrow. We have tested no fluoride, whose gap may be several eV too narrow.", "r²SCAN+U can choose the wrong magnetic order, or give one to a crystal that really has none.", "A U can give moments to a compound with one d electron that really has none, as it does the metal SrVO₃, and VO₂, whose ions really pair.", "With a U, an order of the d orbitals can distort a crystal far more than it really does."], "caution": "Some of these results are doubtful; see the notes after them.", "structure": {"cell": {"a": 6.371, "b": 6.472, "c": 9.158}, "sites": [["Cs", "4i", 0, 0, 0.2513], ["K", "2b", 0, 0.5, 0.5], ["Ti", "2d", 0.5, 0, 0.5], ["F", "4j", 0.5, 0, 0.2803], ["F", "8n", 0.2142, 0.2798, 0]], "relaxed_in": "r²SCAN+U (U = 1.4 eV on Ti)", "starting_structure": "a measured one from the Crystallography Open Database"}, "values": {"gap_slope_with_pressure_meV_per_GPa": -8.6, "gap_slope_with_log_volume_eV": 0.34, "least_direct_gap_slope_with_log_volume_eV": 0.34, "log_moment_slope_with_log_volume": 0.02, "hydrostatic_bulk_modulus_GPa": 39.1}, "ground_state": {"method": "r²SCAN+U", "program": "dft", "energy_above_hull_meV_per_atom": 0, "band_gap_eV": 1.98, "magnetic_order": "ferromagnetic", "kind_of_order_is_decided_in_this_method": false}, "notes_on_the_results": {"notes": ["With 2% less and more volume (steps of 0.02 in ln V), and the shape and atoms relaxed, in the same magnetic order, the pressure changes by +0.83 and −0.74 GPa, which is a bulk modulus of 39.1 GPa. Each 1% of volume changes a by 0.32%, b by 0.33% and c by 0.34%.", "The r²SCAN+U gap changes by −7 meV when squeezed and by +6 meV when stretched, so dE/d ln V is 0.34 eV and dE/dP is −8.6 meV per GPa.", "The gap stays direct, so the least direct gap has nearly the same slope.", "The integral of the spin density's size, which is 0.11 μB per atom, changes by −0.04% when squeezed and by +0.04% when stretched, so d ln m/d ln V is 0.02. The net moment doesn't change.", "Its elastic constants didn't settle whether the structure is mechanically stable, and these results are for it with its symmetry kept.", "A slope of under 1 eV in the volume is within the method's error, so even its sign is unsure.", "The remaining notes are on the crystal's structure and ground state.", "The crystal's relaxation began in space group Fm-3m with 10 atoms in the primitive cell, and didn't keep that symmetry.", "The magnetic order is undecided, since the lowest states are too close to rank with confidence."]}, "run_times": {"this_property": ["r²SCAN+U relaxation in a fixed cell, 6 runs (10 atoms, 192 k-points, spin-polarised): from 10 s (1 step) to 80 s (4 steps) on 16 vCPUs (AMD EPYC), summing to 2.6 min.", "r²SCAN+U single point with band energies, 3 runs (10 atoms, 192 k-points, bands at 55 k-points, spin-polarised): 12 to 26 s each on 16 vCPUs (AMD EPYC), summing to 52 s.", "Together these used 55 vCPU-minutes."]}}